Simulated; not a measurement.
{"formula": "YCoAg", "space_group": "Cmcm", "property": "altermagnetism and spin splitting", "method": {"name": "r²SCAN", "program": "dft", "known_error": "Its classing of a given order agreed with a second analysis for all 137 antiferromagnets in our tests, so it is as sure as the calculated order and structure."}, "notes": ["The remaining notes are on the crystal's structure and ground state.", "r²SCAN puts the magnetic metals Cr, Fe and Co too low in energy beside many of their compounds, so one that has been made can seem unstable, most of all where that element is among its competing phases.", "r²SCAN can give a metal moments that are too large, or that the real one lacks, and can choose the wrong order."], "structure": {"cell": {"a": 3.839, "b": 16.215, "c": 3.788}, "sites": [["Y", "4c", 0, 0.102, 0.25], ["Co", "4c", 0, 0.4661, 0.25], ["Ag", "4c", 0, 0.2932, 0.25]], "relaxed_in": "r²SCAN", "starting_structure": "a calculated one from the Alexandria database"}, "values": {"is_altermagnet": false, "largest_spin_moment_within_a_sphere_μB": 1.53}, "ground_state": {"method": "r²SCAN", "program": "dft", "energy_above_hull_meV_per_atom": 76, "magnetic_order": "antiferromagnetic"}, "notes_on_the_results": {"notes": ["In the calculated order, spins are parallel out to 3.79 Å, and opposed in all of the Co–Co pairs at 3.84 Å and in all at 4.42 Å. The real crystal's pattern can be another.", "It isn't an altermagnet, since a translation takes one spin's atoms to the other's, which makes the two spins' bands the same at every k-point. None of the orders that were searched is one."]}}